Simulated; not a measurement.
{"formula": "TiO(SO4)·H2O", "space_group": "P2_12_12_1", "property": "relaxed structure and formation energy", "method": {"name": "r²SCAN", "program": "dft", "known_error": "On oxides and halides in our tests, it missed measured formation enthalpies by 0.07 eV per atom and volumes by 1% on average. Its competing phases and elements may have used any of our builds. Put on one zero, their energies agreed within 0.13 meV per atom in nine of ten, but about one magnetic run in fifty ended in another state."}, "notes": ["A learned potential took the relaxation's first steps, and DFT finished it. No distortion of lower symmetry was looked for, except any that an order of spins or orbitals brings, so the crystal may be unstable against one.", "The hull is built from a list of measured and predicted phases of these elements, in the same method. Most of those were relaxed by a learned potential and then loosely by DFT, which in a few left the potential's cell as it was.", "In our tests the cohesive energies of 22 transition metals missed by 0.4 eV per atom on average, and a compound carries its elements' errors in proportion.", "The formation energy leaves out zero-point energy, which matters with so much hydrogen.", "A label such as H1 counts that element's sites, in the structure's order.", "Our list of phases has no other structure of this formula, so none was compared.", "In a wide-gap oxide of Ti, V, Nb, Ta, Mo or W, the gap in r²SCAN is typically 0 to 15% below the measured edge of absorption, by our tests."], "values": {"formation_energy_eV_per_atom": -1.88, "energy_above_hull_meV_per_atom": 0, "cohesive_energy_eV_per_atom": 4.82, "band_gap_eV": 3.06, "gap_is_direct": false, "least_direct_gap_eV": 3.07, "density_g_per_cm3": 2.73, "volume_Å3_per_atom": 10.84, "magnetic_order": "none", "dimensions_of_bonding": 3, "is_polar": false, "nearest_neighbours_Å": {"H–O": 0.97, "S–O": 1.46, "Ti–O": 1.75}, "neighbours": {"Ti": "6 O at 1.75 to 2.08 Å [TiO₆ octahedron, uneven bonds, angles 83 to 99°]", "H1 and H2": "1 O at 0.97 to 0.98 Å, facing 1 O at 1.84 to 2.00 Å (O–H···O 160 to 162°)", "S": "4 O at 1.46 to 1.50 Å", "O1, O3 and O6": "1 S at 1.47 to 1.50 Å and 1 Ti at 1.96 to 2.08 Å (S–O–Ti 139 to 163°)", "O2": "2 Ti at 1.75 and 1.84 Å (160° apart)", "O4": "1 S at 1.46 Å", "O5": "2 H at 0.97 and 0.98 Å (111° apart) and 1 Ti at 2.08 Å"}, "shortest_distances_of_other_pairs_Å": {"Ti–Ti": 3.54}, "lowest_mixture_of_other_formulas": [{"formula": "TiO(SO4)", "space_group": "C2/c", "share_of_atoms": 0.56, "formation_energy_eV_per_atom": -2.221, "structure_is_from": "the Materials Project"}, {"formula": "(H5O2)2(SO4)", "space_group": "P-42_1c", "share_of_atoms": 0.38, "formation_energy_eV_per_atom": -1.125, "structure_is_from": "the Materials Project"}, {"formula": "TiO2", "space_group": "I4_1/amd", "share_of_atoms": 0.06, "formation_energy_eV_per_atom": -3.326, "structure_is_from": "the Materials Project"}], "energy_above_that_mixture_meV_per_atom": -9}, "measured": ["Measured: density 2.71 g/cm³ (orthorhombic)."], "structure": {"cell": {"a": 5.1, "b": 8.654, "c": 9.822}, "sites": [["Ti", "4a", 0.2437, 0.2114, 0.3794], ["H", "4a", 0.0727, 0.0752, 0.9502], ["H", "4a", 0.1143, 0.9274, 0.4689], ["S", "4a", 0.2334, 0.5847, 0.3241], ["O", "4a", 0.0342, 0.1374, 0.2108], ["O", "4a", 0.0399, 0.7321, 0.0212], ["O", "4a", 0.0728, 0.337, 0.738], ["O", "4a", 0.2193, 0.3876, 0.9685], ["O", "4a", 0.2348, 0.0226, 0.9256], ["O", "4a", 0.251, 0.5845, 0.7922]], "relaxed_in": "r²SCAN", "before_relaxation": {"source": "a calculated one from the Materials Project", "space_group": "P2_12_12_1", "cell": {"a": 5.151, "b": 8.78, "c": 10.011}, "sites": [["Ti", "4a", 0.2408, 0.2116, 0.3784], ["H", "4a", 0.0708, 0.07, 0.9544], ["H", "4a", 0.1152, 0.9295, 0.4721], ["S", "4a", 0.2372, 0.5837, 0.3234], ["O", "4a", 0.0278, 0.136, 0.215], ["O", "4a", 0.0341, 0.7366, 0.0188], ["O", "4a", 0.0661, 0.3399, 0.7402], ["O", "4a", 0.2222, 0.3878, 0.9664], ["O", "4a", 0.235, 0.0205, 0.9283], ["O", "4a", 0.2472, 0.5851, 0.7939]]}}, "notes_on_the_results": {"notes": ["Through its 6 O, Ti shares corners with 2 Ti (Ti–O–Ti 160°) and 3 S. Through its 4 O, S shares corners with 3 Ti.", "The formation energy is relative to ω-Ti (lower in r²SCAN than its usual form), H₂ molecules, orthorhombic S₈ and O₂ molecules.", "The TiO₂ in the mixture lies 14 meV per atom below its usual form, which is in space group P4_2/mnm (COD 9001681).", "The relaxed crystal is itself among the listed phases, one from the Materials Project, and the Materials Project or the COD lists a sample in its space group.", "No moments survive from a start with parallel spins.", "The band gap is indirect, from Γ to a point near k = (0, 0.33, 0). At their nearest, the two edges' k-points lie 0.24 Å⁻¹ apart. The least direct gap lies at a point near k = (0, 0.08, 0.25). Here k is in the reciprocal axes of the conventional cell."]}, "run_times": {"relaxation_and_ground_state": ["The learned potential PET-MAD, first guess at the structure, which DFT may not use (40 atoms): 21 s on 4 vCPUs (Intel Xeon).", "r²SCAN single point, 2 runs (40 atoms): 16 s (24 k-points, spin-polarised) and 19 s (90 k-points) on 16 vCPUs (AMD EPYC).", "r²SCAN relaxation (40 atoms, 24 k-points, 7 steps): 21 s on 16 vCPUs (AMD EPYC).", "r²SCAN single point with band energies, 2 runs (40 atoms, 24 k-points): 16 s (bands at 20 k-points) and 21 s (bands at 36 k-points) on 16 vCPUs (AMD EPYC).", "Together these used 26 vCPU-minutes."]}}